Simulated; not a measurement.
{"formula": "MoS2", "space_group": "P-6m2", "property": "band gap under pressure", "method": {"name": "r²SCAN+rVV10, from cells of slightly less and more volume with the shape and atoms relaxed, at 0 K", "program": "dft", "known_error": "In our tests of r²SCAN on nine mostly stiff crystals without moments, the gap's dE/d ln V was on average 1.0 eV from the measured one and its dE/dP 7 meV per GPa, though a soft crystal's error per GPa can be many times that."}, "notes": ["Its molecules, chains or layers are only weakly bound to one another, so the modulus, and any slope per GPa, is rough.", "The remaining notes are on the crystal's structure and ground state.", "The gap in r²SCAN+rVV10 is typically 20 to 30% too narrow, by our tests."], "caution": "Some of these results are doubtful; see the notes after them.", "structure": {"cell": {"a": 3.171, "c": 6.81}, "sites": [["Mo", "1a", 0, 0, 0], ["S", "2h", "1/3", "2/3", 0.2285]], "relaxed_in": "r²SCAN+rVV10", "starting_structure": "a calculated one from the Alexandria database"}, "values": {"gap_slope_with_pressure_meV_per_GPa": null, "gap_slope_with_log_volume_eV": null, "least_direct_gap_slope_with_log_volume_eV": -0.84, "hydrostatic_bulk_modulus_GPa": 29.7}, "measured": ["Measured on MoS2 (P63/mmc): bulk modulus 53.4 GPa (powder, energy-dispersive synchrotron XRD in a diamond anvil cell).", "Measured on MoS2 (P63/mmc): bulk modulus 53.4 GPa."], "ground_state": {"method": "r²SCAN+rVV10", "program": "dft", "energy_above_hull_meV_per_atom": 25, "band_gap_eV": 1.34, "magnetic_order": "none"}, "notes_on_the_results": {"notes": ["With 2% less and more volume (steps of 0.02 in ln V), and the shape and atoms relaxed, the pressure changes by +0.70 and −0.49 GPa, which is a bulk modulus of 29.7 GPa. Each 1% of volume changes a by 0.10% and c by 0.81%.", "The r²SCAN+rVV10 gap changes by −24 meV when squeezed and by +14 meV when stretched. Those make no single slope. The squeezed side alone gives a dE/d ln V of 1.21 eV and the stretched side 0.69, and neither counts as a result.", "The least direct gap changes by +16 meV when squeezed and by −17 meV when stretched, so its dE/d ln V is −0.84 eV and its dE/dP is 28.2 meV per GPa.", "In this method a strain lowers the structure's energy, so it is mechanically unstable, and these results are for it with its symmetry kept.", "A slope of under 1 eV in the volume is within the method's error, so even its sign is unsure.", "The remaining notes are on the crystal's structure and ground state.", "The crystal lies 25 meV per atom above another structure of this formula, a measured one (COD 1531960) in space group P6_3/mmc."]}, "run_times": {"this_property": ["r²SCAN+rVV10 relaxation in a fixed cell, 7 runs (3 atoms, 864 k-points): from 8 s (1 step) to 13 s (3 steps) on 4 vCPUs (AMD EPYC), summing to 67 s.", "r²SCAN+rVV10 single point with band energies, 3 runs (3 atoms, 196 k-points, bands at 58 k-points): 5 to 7 s each on 4 vCPUs (AMD EPYC), summing to 18 s.", "Together these used 5.7 vCPU-minutes."]}}